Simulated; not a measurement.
{"formula": "RbC8", "space_group": "Fddd", "property": "relaxed structure and ground state", "method": {"name": "LDA", "program": "dft", "in_general": "The crystal is relaxed with density functional theory in a plane-wave PAW code, using LDA, the local density approximation, with spin. DFT starts from a learned potential's guess (PET-MAD or PET-OMat) where that lies near the starting structure, and from the starting structure too where the guess goes far. A few collinear magnetic orders are tried wherever a moment survives, and the relaxation keeps the starting symmetry unless such an order lowers it. All this is at 0 K, for perfectly ordered crystals, without zero-point energy, spin–orbit coupling, a Hubbard U or long-range dispersion forces.", "caveats": ["Its PAW files were made for PBE, and in tests two programs' LDA formation energies typically differed by 0.01 eV per atom, and by 0.02 in oxides."]}, "structure": {"origin_choice": 2, "cell": {"a": 4.923, "b": 8.527, "c": 21.796}, "sites": [["Rb", "8a", 0.125, 0.125, 0.125], ["C", "32h", 0.125, 0.2916, 0], ["C", "32h", 0.1249, 0.2917, 0.5013]], "relaxed_in": "LDA", "starting_structure": "a calculated one from the Alexandria database", "before_relaxation": {"space_group": "Fddd", "origin_choice": 2, "cell": {"a": 4.96, "b": 8.593, "c": 22.802}, "sites": [["Rb", "8a", 0.125, 0.125, 0.125], ["C", "32h", 0.125, 0.2916, 0], ["C", "32h", 0.1249, 0.2917, 0.501]]}}, "values": {"volume_Å3_per_atom": 12.71, "density_g_per_cm3": 2.64, "formation_energy_eV_per_atom": -0.077, "band_gap_eV": 0.0, "magnetic_order": "none"}, "notes_on_the_results": {"notes": ["Relaxed RbC₈: space group Fddd, 18 atoms in the primitive cell, 12.71 Å³ per atom, 2.64 g/cm³", "Neighbours: Rb has 12 C (8 at 3.07 and 4 at 3.10 Å). C1 has 3 C at 1.42 Å and 2 Rb at 3.07 Å. C2 has 3 C at 1.42 Å and 1 Rb at 3.10 Å.", "Formation energy: −0.077 eV per atom, from bcc Rb (space group Im-3m) and graphite (space group P6_3/mmc).", "Magnetism: no moments survive from a start with parallel spins.", "Band gap (LDA): none, so it is a metal. The density of states at the Fermi level, averaged over about 0.1 eV, is 0.21 per eV per atom."]}, "run_times": {"this_calculation": ["The learned potential PET-MAD, first guess at the structure, which DFT may not use (18 atoms): 13 s on 4 vCPUs (AMD EPYC).", "LDA single point, 4 runs (18 atoms): from 6 s (36 k-points, spin-polarised) to 11 s (400 k-points) on 4 vCPUs (AMD EPYC), summing to 32 s.", "LDA relaxation (18 atoms, 243 k-points, 9 steps): 9 s on 16 vCPUs (Intel Xeon).", "LDA single point with band energies (18 atoms, 225 k-points, bands at 176 k-points): 9 s on 16 vCPUs (AMD EPYC).", "Together these used 7.8 vCPU-minutes."]}}